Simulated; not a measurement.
{"formula": "PtZn2", "space_group": "Pnma", "property": "Bader charges", "method": {"name": "r²SCAN, with Bader's analysis of the density", "program": "our DFT code", "known_error": "In our tests on over 100 crystals, our DFT code's and VASP's mean charges of an element differed by 0.01 e in the median, and by about 0.3 e at most, in perchlorates, where our DFT code's match a calculation with all the electrons."}, "notes": ["A Bader charge is not an oxidation state: in a salt it's usually smaller, and in an alloy it also counts how the atoms share the space.", "Our own script averages the atoms' charges, and gives any maximum of the density on a bond between two like atoms of a non-metal or metalloid to those atoms.", "Electrons between the atoms, as in an electride, count as an atom's unless the density has a maximum there.", "The values leave out spin–orbit coupling."], "structure": {"cell": {"a": 4.958, "b": 4.257, "c": 8.067}, "sites": [["Pt", "4c", 0.173, 0.25, 0.1463], ["Zn", "4c", 0.1304, 0.25, 0.8159], ["Zn", "4c", 0.1634, 0.25, 0.4761]], "relaxed_in": "r²SCAN", "starting_structure": "a calculated one from the Open Quantum Materials Database"}, "values": {"mean_charges_e": {"Pt": -0.96, "Zn": 0.48}, "mean_basin_volumes_Å3": {"Pt": 19.6, "Zn": 11.5}}, "ground_state": {"method": "r²SCAN", "program": "our DFT code", "energy_above_hull_meV_per_atom": 13, "magnetic_order": "none"}, "notes_on_the_results": {"notes": ["The remaining notes are on the crystal's structure and ground state.", "Another structure of this formula, one from Alexandria in space group Cmcm, lies 13 meV per atom below the crystal."]}, "run_times": {"this_property": ["Our DFT code, r²SCAN single point with Bader charges (12 atoms, 480 k-points): 92 s on 4 vCPUs (Intel Xeon)."]}}